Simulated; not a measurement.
{"material": "amorphous SiO₂/largely crystalline HfO₂ with an oxide layer of 75% Sc and 25% Mg", "family": "dipole layers between amorphous silica and largely crystalline hafnia", "design": {"dopant": "Mg", "codopant": "Sc", "share": 75}, "added_cations_1e14_per_cm2": {"Mg": 1.81, "Sc": 5.44}, "method": "Learned potentials made this structure. NEP89 quenched the two films, and PET-MAD relaxed them, and then, with every mass set to 25 u, melted the middle of the stack at 5000 K, held it at 3200 K for 4.5 ps, cooled it to 1400 K in 9 ps and then to 100 K, and relaxed it. r²SCAN at 500 eV (PAW, Γ point, dipole correction) then relaxed it for up to 12 steps, towards 0.12 eV/Å. Atoms tagged 0 stayed where the potentials put them, and those tagged 2 moved as one body. The undoped stacks' and crystalline oxides' values were calculated beforehand in the DFT code, with the same PAW files. A threshold shift is the vacuum step of a blank, which is the same stack with a layer of HfO₂, less this stack's.", "check_against_measurements": "This method missed its check: for six elements, differences between mean shifts were 0.32 V off, where 0.25 was allowed and predicting no change gives 0.44. That supports a large change's direction, and not its size. The other quantities are unchecked. Measured with Sc alone, in other stacks: −0.05 V for a whole film of its oxide, with fixed charge taken out (Adachi et al., ECS Transactions 11(4), 157, 2007).", "limits": "There is no silicon channel, gate metal or fixed charge, and the layer was put at the interface by hand. The potentials have no explicit long-range electrostatics. PET-MAD's energies favour large dipoles more than r²SCAN's do, so it probably exaggerates differences between layers. The slab's free faces can set its gap. The melt's height is fixed by an assumed volume for each oxide, which the added thickness mostly repeats.", "note": "This is one small glass. Its step scatters from glass to glass by 0.6 to 1.2 V, depending on the layer, so only the mean of many is a prediction. A state's shares are as the DFT code divides it among the atoms, and another division would give other shares.", "zero_of_the_shifts": "The blank only adds HfO₂ to HfO₂, which should shift nothing, yet its vacuum step lies 0.26 ± 0.05 V from that of the stack with no layer, for an unknown cause. So the zero of these shifts is unsure by about that much, and those from the blank were mostly more negative than the measured ones. This layer's mean shift is negative from the blank and positive from the stack with no layer, so the calculation doesn't show which way it moves a threshold.", "threshold_shift_of_all_cells_V": {"mean": -0.183, "standard_error": 0.07, "cells": 128, "mean_from_the_stack_with_no_layer": 0.082}, "r2SCAN": {"vacuum_step_hafnia_less_silica_eV": -2.285, "slab_gap_eV": 3.579, "highest_filled_state_shares": {"O": 0.95, "Si": 0.04, "Hf": 0.0, "Sc": 0.0, "Mg": 0.01}, "lowest_empty_state_shares": {"O": 0.29, "Si": 0.01, "Hf": 0.17, "Sc": 0.54, "Mg": 0.0}, "threshold_shift_V": 0.726, "largest_force_left_eV_per_angstrom": 0.444, "dopants": {"Mg": {"effective_coordination_number": 3.63, "oxygen_bond_angstrom": 1.972, "share_of_its_oxygens_on_Si": 0.86, "share_of_its_oxygens_on_Hf": 0.0}, "Sc": {"effective_coordination_number": 4.61, "oxygen_bond_angstrom": 2.07, "share_of_its_oxygens_on_Si": 0.53, "share_of_its_oxygens_on_Hf": 0.42}}, "Si_O_Si_bridges": 39, "oxygens_on_one_Si": 18, "O_O_bonds": 0}, "structure_from_the_learned_potentials": {"cell_angstrom": [10.5, 10.5, 29.0], "elements": "O O Si O O O O Si Si O O Si O O O Si O O Si Si Si O O Si O O O Si O O Si Si O O O O O Si Si O O O Si Si O O Si O O Si O O O O O O O O O Si O Si Si O O O O Si Si O O Si O Hf O Hf O Hf Hf O O Hf Hf O O O O Hf O O O O O O O Hf O Hf O Hf O Hf O O Hf O O Hf O O O Hf O Hf O O O O O Hf O O O Hf O O O O Hf Hf O Hf Hf Hf O O O Hf O O O O O Hf Sc O Sc Sc O O O Sc O Mg Sc O Sc O O Mg O O O", "tags": "0111010001010011100100100000110011000100101011101110101000011010111101111122111211212222112221121111121221112222222211111211121212211212222112221111111111111111111", "positions_angstrom": [[2.293, 9.936, 7.435], [7.671, 0.954, 10.558], [4.34, 8.21, 11.703], [2.884, 5.239, 10.982], [10.026, 10.475, 7.64], [1.795, 0.111, 11.882], [7.614, 9.796, 6.332], [3.198, 8.731, 6.841], [0.568, 2.601, 8.908], [4.529, 1.394, 13.642], [9.346, 1.275, 5.543], [4.241, 10.343, 14.163], [1.461, 1.271, 8.916], [9.196, 4.045, 5.675], [5.422, 5.156, 10.982], [6.142, 6.344, 10.075], [4.366, 9.361, 12.866], [6.15, 9.936, 8.487], [1.002, 10.329, 8.335], [8.118, 5.165, 11.844], [3.392, 6.002, 7.717], [3.493, 7.612, 7.994], [7.624, 6.25, 10.735], [0.441, 7.893, 6.04], [5.853, 1.203, 6.525], [0.282, 7.858, 7.682], [1.754, 5.787, 7.784], [6.083, 5.442, 6.982], [4.997, 5.532, 15.171], [5.117, 0.162, 10.757], [0.398, 6.431, 8.492], [9.341, 2.633, 6.464], [8.001, 3.655, 11.244], [3.552, 2.737, 10.584], [2.081, 8.043, 5.769], [0.166, 2.857, 7.366], [4.703, 9.292, 6.359], [2.984, 4.02, 9.895], [6.062, 10.117, 6.871], [10.09, 9.16, 5.459], [3.898, 4.256, 13.2], [6.029, 2.026, 8.986], [0.431, 6.579, 11.725], [9.2, 10.286, 6.235], [0.854, 9.427, 9.673], [1.429, 3.823, 9.448], [9.133, 0.815, 16.099], [9.614, 5.577, 7.897], [9.368, 1.893, 12.5], [4.141, 5.351, 11.982], [9.809, 2.36, 9.898], [6.267, 6.156, 8.426], [2.954, 8.447, 10.902], [4.55, 5.86, 6.516], [4.246, 6.84, 12.618], [10.116, 6.56, 5.529], [7.469, 5.895, 6.209], [5.995, 3.833, 6.986], [8.076, 2.392, 7.444], [6.231, 0.584, 9.737], [2.742, 10.461, 14.832], [9.087, 5.544, 6.32], [8.659, 2.173, 11.019], [3.85, 4.76, 8.687], [0.504, 8.216, 11.946], [9.635, 5.678, 12.11], [5.459, 7.762, 10.566], [1.537, 9.201, 11.112], [6.465, 2.39, 7.468], [7.507, 5.1, 13.371], [0.504, 6.486, 10.082], [3.984, 5.946, 16.314], [6.303, 4.509, 19.76], [8.314, 0.37, 19.354], [4.662, 0.497, 21.531], [8.155, 1.759, 23.11], [10.291, 0.613, 14.961], [1.114, 5.956, 19.422], [2.901, 3.252, 18.105], [6.4, 2.91, 23.539], [4.36, 4.901, 17.644], [6.487, 9.147, 16.645], [9.901, 4.344, 22.008], [7.781, 2.158, 18.469], [4.662, 5.747, 21.526], [9.908, 0.468, 23.484], [1.151, 0.502, 21.527], [4.656, 7.006, 23.107], [9.992, 1.889, 19.663], [9.837, 7.671, 16.241], [9.91, 8.159, 23.537], [8.158, 8.475, 21.724], [4.659, 8.474, 21.719], [7.994, 9.155, 18.193], [9.865, 4.596, 19.87], [4.655, 1.759, 23.11], [6.415, 10.404, 19.923], [4.695, 6.008, 19.453], [4.863, 2.312, 18.29], [6.466, 3.474, 17.871], [4.708, 9.758, 17.942], [1.152, 1.759, 23.109], [2.487, 5.734, 15.713], [1.151, 3.226, 21.718], [1.154, 7.01, 23.104], [2.93, 9.84, 19.881], [1.337, 7.296, 17.861], [9.791, 3.233, 18.207], [6.411, 0.468, 23.482], [4.654, 3.221, 21.715], [2.904, 5.717, 23.469], [9.907, 9.596, 22.011], [8.15, 5.752, 21.527], [2.903, 4.34, 22.005], [8.152, 3.225, 21.72], [1.146, 5.75, 21.524], [9.684, 0.338, 17.565], [2.825, 4.572, 19.77], [6.35, 7.039, 19.272], [10.04, 8.675, 17.871], [1.43, 9.826, 17.773], [2.905, 8.157, 23.535], [2.805, 1.823, 19.533], [4.591, 0.607, 19.424], [3.037, 7.142, 19.649], [6.405, 5.717, 23.483], [9.749, 7.089, 19.238], [6.405, 8.158, 23.541], [2.988, 8.594, 18.204], [6.41, 9.592, 22.013], [8.162, 0.501, 21.529], [1.104, 0.696, 19.317], [8.064, 6.012, 19.43], [6.403, 4.344, 22.01], [3.22, 2.87, 16.014], [9.902, 2.911, 23.537], [2.905, 0.468, 23.478], [8.156, 7.007, 23.111], [2.904, 2.908, 23.535], [4.176, 7.344, 17.09], [10.04, 9.778, 19.882], [1.157, 8.476, 21.713], [9.901, 5.718, 23.479], [2.908, 9.592, 22.01], [1.919, 4.579, 14.006], [1.17, 2.145, 17.641], [0.523, 6.128, 16.26], [6.963, 5.628, 15.188], [1.161, 2.581, 13.988], [7.721, 0.114, 15.882], [1.447, 5.983, 12.833], [9.699, 3.098, 14.252], [10.475, 4.76, 14.925], [0.435, 0.817, 13.023], [4.758, 3.123, 14.676], [0.897, 4.663, 17.833], [1.73, 1.39, 15.626], [8.199, 4.772, 17.81], [9.182, 2.497, 16.189], [3.694, 1.124, 11.54], [6.413, 3.567, 15.885], [5.255, 9.804, 15.27], [6.958, 7.389, 16.006]]}, "structure_after_r2SCAN": {"cell_angstrom": [10.5, 10.5, 29.0], "elements": "O O Si O O O O Si Si O O Si O O O Si O O Si Si Si O O Si O O O Si O O Si Si O O O O O Si Si O O O Si Si O O Si O O Si O O O O O O O O O Si O Si Si O O O O Si Si O O Si O Hf O Hf O Hf Hf O O Hf Hf O O O O Hf O O O O O O O Hf O Hf O Hf O Hf O O Hf O O Hf O O O Hf O Hf O O O O O Hf O O O Hf O O O O Hf Hf O Hf Hf Hf O O O Hf O O O O O Hf Sc O Sc Sc O O O Sc O Mg Sc O Sc O O Mg O O O", "tags": "0111010001010011100100100000110011000100101011101110101000011010111101111122111211212222112221121111121221112222222211111211121212211212222112221111111111111111111", "positions_angstrom": [[2.293, 9.936, 7.435], [7.638, 0.94, 10.52], [4.288, 8.269, 11.51], [2.865, 5.219, 10.987], [10.026, 10.475, 7.64], [1.746, 0.11, 11.831], [7.614, 9.796, 6.332], [3.198, 8.731, 6.841], [0.568, 2.601, 8.908], [4.504, 1.307, 13.474], [9.346, 1.275, 5.543], [4.381, 10.241, 14.01], [1.461, 1.271, 8.916], [9.196, 4.045, 5.675], [5.488, 5.236, 10.912], [6.213, 6.43, 10.038], [4.126, 9.391, 12.666], [6.15, 9.936, 8.487], [1.002, 10.329, 8.335], [8.257, 5.116, 11.61], [3.392, 6.002, 7.717], [3.493, 7.612, 7.994], [7.703, 6.385, 10.744], [0.441, 7.893, 6.04], [5.853, 1.203, 6.525], [0.282, 7.858, 7.682], [1.754, 5.787, 7.784], [6.083, 5.442, 6.982], [5.462, 5.855, 14.701], [5.106, 0.107, 10.726], [0.398, 6.431, 8.492], [9.341, 2.633, 6.464], [7.908, 3.743, 10.809], [3.557, 2.721, 10.561], [2.081, 8.043, 5.769], [0.166, 2.857, 7.366], [4.703, 9.292, 6.359], [2.983, 4.004, 9.874], [6.062, 10.117, 6.871], [10.09, 9.16, 5.459], [4.069, 4.296, 13.059], [6.029, 2.026, 8.986], [0.567, 6.522, 11.684], [9.2, 10.286, 6.235], [0.753, 9.448, 9.67], [1.412, 3.821, 9.478], [9.26, 0.954, 15.538], [9.614, 5.577, 7.897], [9.189, 2.155, 12.388], [4.2, 5.424, 11.878], [9.815, 2.284, 9.862], [6.267, 6.156, 8.426], [2.892, 8.455, 10.709], [4.55, 5.86, 6.516], [4.198, 6.922, 12.453], [10.116, 6.56, 5.529], [7.469, 5.895, 6.209], [5.995, 3.833, 6.986], [8.076, 2.392, 7.444], [6.203, 0.574, 9.709], [3.089, 10.274, 15.02], [9.087, 5.544, 6.32], [8.557, 2.231, 10.865], [3.85, 4.76, 8.687], [0.528, 8.161, 11.938], [9.869, 5.379, 11.882], [5.483, 7.832, 10.463], [1.492, 9.195, 11.067], [6.465, 2.39, 7.468], [7.923, 4.855, 13.226], [0.592, 6.514, 10.059], [4.37, 6.111, 15.798], [6.521, 4.766, 19.167], [8.528, 0.592, 18.742], [4.87, 0.761, 20.881], [8.362, 2.023, 22.46], [10.479, 0.557, 14.533], [1.32, 6.219, 18.73], [3.039, 3.496, 17.546], [6.608, 3.174, 22.889], [4.683, 5.006, 17.074], [6.731, 9.169, 16.279], [10.108, 4.609, 21.358], [8.012, 2.386, 17.931], [4.869, 6.011, 20.876], [10.115, 0.733, 22.834], [1.358, 0.767, 20.876], [4.864, 7.271, 22.457], [10.229, 2.172, 19.032], [10.077, 8.112, 15.445], [10.117, 8.424, 22.887], [8.365, 8.739, 21.074], [4.866, 8.738, 21.068], [8.26, 9.308, 17.709], [9.977, 4.863, 19.195], [4.862, 2.023, 22.46], [6.614, 10.624, 19.28], [4.856, 6.295, 18.802], [5.047, 2.418, 17.636], [6.625, 3.624, 17.41], [4.939, 9.91, 17.348], [1.359, 2.024, 22.459], [2.867, 5.883, 15.286], [1.359, 3.491, 21.067], [1.361, 7.274, 22.454], [3.113, 10.05, 19.205], [1.532, 7.495, 17.055], [10.036, 3.478, 17.544], [6.618, 0.733, 22.832], [4.862, 3.485, 21.065], [3.111, 5.981, 22.819], [10.114, 9.861, 21.36], [8.357, 6.017, 20.877], [3.11, 4.604, 21.355], [8.359, 3.49, 21.069], [1.353, 6.014, 20.874], [9.834, 0.558, 17.019], [3.167, 4.842, 19.195], [6.554, 7.301, 18.759], [10.259, 8.888, 17.193], [1.562, 10.058, 17.164], [3.112, 8.421, 22.885], [2.986, 2.054, 18.936], [4.776, 0.788, 18.79], [3.156, 7.407, 18.972], [6.612, 5.982, 22.833], [9.989, 7.311, 18.548], [6.612, 8.423, 22.89], [3.158, 8.836, 17.485], [6.617, 9.857, 21.363], [8.37, 0.766, 20.878], [1.279, 0.922, 18.707], [8.27, 6.264, 18.749], [6.61, 4.608, 21.36], [3.274, 3.077, 15.418], [10.109, 3.175, 22.887], [3.112, 0.732, 22.827], [8.363, 7.271, 22.461], [3.111, 3.173, 22.885], [4.531, 7.448, 16.71], [10.265, 10.016, 19.273], [1.364, 8.741, 21.063], [10.108, 5.983, 22.829], [3.115, 9.857, 21.36], [2.191, 4.383, 13.967], [1.356, 2.262, 16.988], [0.939, 6.794, 15.026], [7.367, 5.655, 15.04], [1.174, 2.693, 13.629], [7.834, 0.248, 15.439], [1.464, 6.1, 12.987], [9.691, 3.626, 13.842], [10.648, 4.953, 14.941], [0.304, 1.098, 12.642], [5.005, 3.053, 14.325], [1.314, 4.667, 17.468], [1.843, 1.333, 15.204], [8.297, 4.991, 17.1], [9.316, 2.626, 15.581], [3.618, 1.046, 11.432], [6.581, 3.619, 15.432], [5.625, 9.567, 14.712], [7.391, 7.406, 15.862]]}, "run_times": ["melt and quench of 2 cells with the learned potential PET-MAD, 64 runs (163 atoms): 2,967 to 6,470 s each on 4 vCPUs (AMD EPYC, Intel Xeon).", "r²SCAN relaxation, 128 runs (163 atoms): 99 to 826 s each on 16 vCPUs (AMD EPYC, Intel Xeon).", "HSE06 single point, 4 runs (163 atoms): 669 to 952 s each on 16 vCPUs (Intel Xeon)."]}